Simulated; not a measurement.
{"formula": "Y2ScSb3", "space_group": "C2/m", "property": "plasma frequency and Fermi velocity", "method": {"name": "r²SCAN+rVV10", "program": "The DFT code and BoltzTraP2 26.3.1", "known_error": "In our tests on 28 metals, its plasma frequencies missed the measured ones by 13% in the median and were mostly too high, most of all in the magnets Fe and FeSn, at 1.7 and 2.6 times the measured."}, "notes": ["BoltzTraP2 interpolated the bands from 183 irreducible k-points. The sums over the Fermi surface are at 300 K, without spin–orbit coupling. The plasma frequency is Drude's, unscreened. All electrons are taken to have one mean free path λ, which isn't calculated. Correlations that make electrons heavier are left out."], "structure": {"cell": {"a": 7.445, "b": 12.893, "c": 7.449, "beta": 109.48}, "sites": [["Y", "2a", 0, 0, 0], ["Y", "2d", 0, 0.5, 0.5], ["Y", "4g", 0, 0.3364, 0], ["Sc", "4h", 0, 0.1677, 0.5], ["Sb", "4i", 0.2375, 0, 0.738], ["Sb", "8j", 0.2488, 0.1707, 0.2589]], "relaxed_in": "r²SCAN+rVV10", "starting_structure": "a calculated one from the Alexandria database"}, "values": {"plasma_frequency_eV": 2.41, "rms_fermi_velocity_1e5_m_per_s": 7.16, "resistivity_times_mean_free_path_1e-16_ohm_m2": 61.8, "lowest_plasma_frequency_eV": 2.37, "highest_plasma_frequency_eV": 2.44, "resistivity_times_mean_free_path_along_best_axis_1e-16_ohm_m2": 60.6, "resistivity_times_mean_free_path_along_worst_axis_1e-16_ohm_m2": 64.2}, "ground_state": {"method": "r²SCAN+rVV10", "program": "dft", "energy_above_hull_meV_per_atom": 13, "magnetic_order": "none"}, "notes_on_the_results": {"notes": ["The plasma frequency is 2.44 eV at 10° from c, 2.42 at 10° from the normal to the bc plane and 2.37 along b, with a root mean square of 2.41. On their own k-mesh, these sums have 0.12 states per eV and atom at the Fermi level.", "The resistivity times λ is 60.6 × 10⁻¹⁶ Ω m² at 9° from the normal to the bc plane, 60.8 at 9° from c and 64.2 along b, with a harmonic mean of 61.8."]}, "run_times": {"this_property": ["r²SCAN+rVV10 single point with band energies, 3 runs (12 atoms, 135 k-points): from 17 s (bands at 77 k-points) to 33 s (bands at 320 k-points) on 16 vCPUs (AMD EPYC), summing to 72 s.", "BoltzTraP2, band interpolation and Boltzmann transport, 2 runs (12 atoms, 6 bands): 4 s (183 irreducible k-points) and 5 s (77 irreducible k-points) on 4 vCPUs (AMD EPYC).", "Together these used 20 vCPU-minutes."]}}